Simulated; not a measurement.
{"formula": "Li2CaNpCl8", "space_group": "P-1", "property": "relaxed structure and formation energy", "method": {"name": "r²SCAN+rVV10", "program": "dft", "known_error": "On compounds of Pa to Cm in our tests, with or without rVV10, it missed over 50 measured formation enthalpies by 0.07 to 0.08 eV per atom and 147 volumes by 2.2% on average."}, "notes": ["A learned potential took the relaxation's first steps, and DFT finished it. No distortion of lower symmetry was looked for, except any that an order of spins or orbitals brings, so the crystal may be unstable against one.", "The values with spin–orbit coupling rest on a further run, with no atom moved and the spins started along c. All the others leave it out. With Pa to Cm we haven't tested the coupling's effect on the formation energy against measurement, and it can differ much between functionals and between programs.", "The hull is built from a list of measured and predicted phases of these elements, in the same method. Most of those were relaxed by a learned potential and then loosely by DFT, which in a few left the potential's cell as it was.", "In our tests the cohesive energies of Th to Cm missed by up to 1 eV per atom.", "A label such as Cl1 counts that element's sites, in the structure's order.", "The formation energy is relative to bcc Li, fcc Ca, α-Np and Cl₂ molecules.", "Our list of phases has no other structure of this formula, so none was compared.", "A partly filled 5f shell has several states in r²SCAN, and a calculation can end in one that is up to 0.1 eV per atom above the lowest, with another gap and another ranking of the magnetic orders.", "The moments on neptunium are the spins alone, without the orbital moment, which opposes the spin and is usually as large or larger. The real moments on neptunium, and their order, may be quite different, or they may vanish.", "Neptunium has no stable isotope, so this crystal is radioactive.", "r²SCAN+rVV10 can choose the wrong magnetic order, or give one to a crystal that really has none."], "caution": "Some of these results are doubtful; see the notes after them.", "structure": {"cell": {"a": 6.359, "b": 6.454, "c": 8.161, "alpha": 73.28, "beta": 89.79, "gamma": 78.34}, "sites": [["Li", "2i", 0.4542, 0.3597, 0.1749], ["Ca", "1a", 0, 0, 0], ["Np", "1b", 0, 0, 0.5], ["Cl", "2i", 0.1169, 0.2314, 0.6838], ["Cl", "2i", 0.106, 0.2527, 0.2025], ["Cl", "2i", 0.3784, 0.7509, 0.5466], ["Cl", "2i", 0.3926, 0.7417, 0.0572]], "relaxed_in": "r²SCAN+rVV10", "before_relaxation": {"source": "a calculated one from the Alexandria database", "space_group": "P-1", "cell": {"a": 6.603, "b": 6.864, "c": 8.309, "alpha": 73.87, "beta": 89.5, "gamma": 77.88}, "sites": [["Li", "2i", 0.4544, 0.3621, 0.1736], ["Ca", "1a", 0, 0, 0], ["Np", "1b", 0, 0, 0.5], ["Cl", "2i", 0.1202, 0.2089, 0.6868], ["Cl", "2i", 0.1346, 0.2161, 0.2129], ["Cl", "2i", 0.3551, 0.7432, 0.5594], ["Cl", "2i", 0.367, 0.7262, 0.0511]]}}, "values": {"formation_energy_eV_per_atom": -2.29, "energy_above_hull_meV_per_atom": 38, "cohesive_energy_eV_per_atom": 4.03, "band_gap_eV": 1.71, "gap_is_direct": false, "least_direct_gap_eV": 1.76, "density_g_per_cm3": 3.04, "volume_Å3_per_atom": 26.13, "magnetic_order": "ferromagnetic", "kind_of_order_is_decided_in_this_method": false, "net_moment_μB_per_formula_unit": 3.0, "formation_energy_with_spin_orbit_eV_per_atom": -2.288, "band_gap_with_spin_orbit_eV": 1.65, "dimensions_of_bonding": 3, "is_polar": false, "nearest_neighbours_Å": {"Li–Cl": 2.32, "Np–Cl": 2.57, "Ca–Cl": 2.67}, "neighbours": {"Li": "4 Cl at 2.32 to 2.44 Å [LiCl₄ tetrahedron, angles 99 to 125°]", "Ca": "6 Cl (2 at 2.67, 2 at 2.77 and 2 at 2.80 Å) [CaCl₆ octahedron, angles 80 to 100°]", "Np": "6 Cl (2 at 2.57, 2 at 2.60 and 2 at 2.68 Å) [NpCl₆ octahedron, angles 85 to 95°]", "Cl1": "1 Np at 2.60 Å and 1 Ca at 2.77 Å", "Cl2": "1 Li at 2.44 Å, 1 Np at 2.68 Å and 1 Ca at 2.80 Å", "Cl3": "1 Li at 2.36 Å and 1 Np at 2.57 Å", "Cl4": "2 Li at 2.32 and 2.33 Å (81° apart) and 1 Ca at 2.67 Å"}, "shortest_distances_of_other_pairs_Å": {"Li–Li": 3.03}, "lowest_mixture_of_other_formulas": [{"formula": "Li2NpCl6", "space_group": "P-31m", "share_of_atoms": 0.75, "formation_energy_eV_per_atom": -2.167, "structure_is_by_analogy": true}, {"formula": "CaCl2", "space_group": "Pbca", "share_of_atoms": 0.25, "formation_energy_eV_per_atom": -2.808, "structure_is_by_analogy": true}], "energy_above_that_mixture_meV_per_atom": 38}, "notes_on_the_results": {"notes": ["Through its 4 Cl, Li shares an edge with 1 Li, and corners with 3 Ca and 2 Np. Through its 6 Cl, Ca shares edges with 2 Np, and corners with 6 Li. Through its 6 Cl, Np shares edges with 2 Ca, and corners with 4 Li.", "The CaCl₂ in the mixture lies 10 meV per atom below a measured form, which is in space group Pnnm (COD 1011280).", "The magnetic order is undecided, since the lowest states are too close to rank with confidence.", "The magnetic order is in doubt, since the runs that ranked the orders may have filled the orbitals differently.", "The band gap is indirect, from the zone-boundary point k = (0, 0.5, 0) to the zone-boundary point k = (0.5, 0, −0.5). Both edges of the gap belong to the majority spin. The least direct gap within one spin lies at the zone-boundary point k = (0, 0.5, 0.5). r²SCAN puts the filled 5f levels of neptunium too high and the empty ones too low, so the real gap may be much wider than r²SCAN's, as it was by 1.5 to 2 eV in our tests of three dioxides. Here k is in the reciprocal axes of the conventional cell."]}, "run_times": {"relaxation_and_ground_state": ["The learned potential PET-OMat, first guess at the structure, which DFT may not use (12 atoms): 12 s on 4 vCPUs (AMD EPYC).", "r²SCAN+rVV10 single point, 10 runs (spin-polarised): from 25 s (24 atoms, 12 k-points, light settings) to 5.1 min (12 atoms, 140 k-points) on 16 vCPUs, summing to 17 min.", "r²SCAN+rVV10 single point, 8 runs (12 atoms, light settings): from 35 s (18 k-points) to 4.2 min (24 k-points, spin-polarised) on 4 vCPUs (Intel Xeon), summing to 19 min.", "r²SCAN+rVV10 single point, 2 runs (24 atoms, 72 k-points, spin-polarised): 2.5 to 2.8 min each on 32 vCPUs (Intel Xeon).", "r²SCAN+rVV10 relaxation, 2 runs (spin-polarised): 82 s (24 atoms, 16 k-points, 2 steps) and 3.9 min (12 atoms, 36 k-points, 9 steps) on 16 vCPUs.", "r²SCAN+rVV10 relaxation (24 atoms, 16 k-points, spin-polarised, 2 steps): 2.2 min on 32 vCPUs (Intel Xeon).", "r²SCAN+rVV10 single point with band energies, 3 runs (12 atoms, spin-polarised): from 89 s (18 k-points, bands at 15 k-points) to 2.2 min (140 k-points, bands at 90 k-points) on 16 vCPUs, summing to 6.0 min.", "r²SCAN+rVV10+SOC single point with band energies (12 atoms, 18 k-points, bands at 15 k-points): 62 s on 16 vCPUs (AMD EPYC).", "Together these used 13 vCPU-hours."]}}